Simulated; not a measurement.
{"formula": "MgBe2TeO6", "space_group": "C2/c", "property": "refractive index and optical absorption", "method": {"name": "r²SCAN by independent particles, moved to HSE06's gap, without excitons, local fields, phonons or spin–orbit coupling", "program": "dft", "known_error": "In our tests on 54 crystals with direct gaps over 1.2 eV, it missed the refractive index measured below the gap by 3% on average, while Abbe numbers were about a quarter too high, and absorption near the edge was often only half the measured."}, "notes": ["If p, d or f levels of Te form a band edge, spin–orbit coupling mixes them, which can brighten a weak or forbidden transition, though not one that parity forbids, and can shrink the spread between polarisations.", "Coordinates of k are in the reciprocal axes of the conventional cell.", "The remaining notes are on the crystal's structure and ground state.", "The gap in r²SCAN is typically 20 to 30% too narrow, by our tests."], "values": {"refractive_index_at_long_wavelengths": 1.76, "electronic_permittivity": 3.09, "refractive_index_at_589_nm": 1.78, "refractive_index_at_589_nm_by_polarisation": {"at 30° from a": 1.75, "along b": 1.78, "at 54° from c": 1.81}, "birefringence_at_long_wavelengths": 0.057, "birefringence_at_589_nm": 0.058, "abbe_number": 51, "onset_of_direct_absorption_at_1_per_μm_eV": 5.04, "onset_above_band_gap_eV": 0.7, "onset_of_direct_absorption_at_10_per_μm_eV": 5.8, "direct_absorption_at_589_nm_per_μm": 0, "efficiency_of_an_ideal_solar_cell_0.5_μm_thick_by_direct_absorption_percent": 0.0}, "structure": {"cell": {"a": 9.799, "b": 8.363, "c": 5.396, "beta": 113.57}, "sites": [["Mg", "4e", 0, 0.0981, 0.25], ["Be", "8f", 0.2034, 0.4255, 0.1578], ["Te", "4e", 0, 0.7253, 0.25], ["O", "8f", 0.1004, 0.2692, 0.1291], ["O", "8f", 0.1172, 0.0988, 0.6855], ["O", "8f", 0.1522, 0.4367, 0.8151]], "relaxed_in": "r²SCAN", "starting_structure": "a calculated one from the Alexandria database"}, "ground_state": {"method": "r²SCAN", "program": "dft", "energy_above_hull_meV_per_atom": 66, "magnetic_order": "none"}, "notes_on_the_results": {"notes": ["Every transition is moved up by 1.21 eV, which makes the least direct gap 4.82 eV, as in HSE06. The band gap in HSE06 is 4.35 eV, and without phonons nothing is absorbed between the two.", "The transition across r²SCAN's least direct gap, at a point near k = (0, 0.11, 0), is weak: its Kane energy 2|p|²/m is 0.12 eV, as a mean over polarisations. The first transition at that point whose mean Kane energy is 1 eV or more lies 0.30 eV higher.", "Some polarisation reaches 1 per μm at 4.86 eV, and at 5.13 eV all of them do, a spread of 0.27 eV. The first polarisation lies at 53° from a and the last nearly perpendicular to the ab plane, 32° apart.", "Up to 12 eV, the mean ε₂, smoothed by 0.1 eV, has peaks of 1.3 at 7.7 eV and 4.8 at 11.2 eV.", "The onsets share the error of HSE06's gap. In our tests on crystals other than halides to which it gave 4 to 6 eV, HSE06 missed 14 measured band gaps by 0.4 eV on average, nearly always too narrow, and 28 edges of absorption by as much, either way."]}, "run_times": {"this_property": ["HSE06 single point with band energies (20 atoms, 30 k-points, bands at 5 k-points): 18 s on 16 vCPUs (Intel Xeon).", "r²SCAN single point with independent-particle optics (20 atoms, 100 k-points, 116 bands, k·p interpolation between the k-points): 2.5 min on 4 vCPUs (Intel Xeon).", "r²SCAN single point with independent-particle optics (20 atoms, 100 k-points, 1 k-point for the optics, 31 empty bands): 20 s on 4 vCPUs (Intel Xeon).", "Together these used 16 vCPU-minutes."]}}